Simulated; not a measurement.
{"title": "H• breaking the last Ge–Ge back bond of (*Ge)GeCl₃, on Si₀.₅Ge₀.₅(100)-(2×1), with one Cl on each dimer atom (after 2 Cl₂), at site 3", "sort": "a radical's attack on the last back bond", "process": "chemical etching, by neutral molecules or atoms in a vacuum, with no ions, light or solvent", "equation": "(*Ge)GeCl₃ + H(g) → *Ge• + GeHCl₃(g)", "notation": "A star marks an atom that is bound to the rest of the solid, a dot a dangling bond, and (g) one molecule or atom in the gas.", "surface": "Si₀.₅Ge₀.₅(100)-(2×1), with one Cl on each dimer atom. The surface had already been through (*Ge)₂(*SiCl)GeCl + Cl₂(g) → (*Ge)₂GeCl₂ + *SiCl₂. Then came (*Ge)₂GeCl₂ + Cl₂(g) → (*Ge)GeCl₃ + *GeCl. Each earlier step gave the lowest such product that a search found, whatever its barrier.", "molecules": ["H, hydrogen atom"], "series": [{"series": "A radical breaks one of a surface atom's bonds (the surface: Si₀.₅Ge₀.₅(100)-(2×1), with one Cl on each dimer atom; the site: 3; the bond: to *Ge (a back bond); the atom's end groups: Cl₃; the atom's bonds to the solid: 1; the atom that the radical attacks: the reacting one; the earlier steps: 2 × Cl₂)", "what_changes": "the etchant", "here": "H"}, {"series": "A radical breaks one of a surface atom's bonds (the etchant: H; the atom's end groups: Cl₃; the atom's bonds to the solid: 1; the atom that the radical attacks: the reacting one; the earlier steps: 2 × Cl₂; the kind of bond: one to the solid)", "what_changes": "the surface and its site", "here": "Si₀.₅Ge₀.₅(100)-(2×1), with one Cl on each dimer atom; site 3; (*Ge)GeCl₃; bond to *Ge (a back bond)"}, {"series": "A radical breaks one of a surface atom's bonds (the etchant: H; the surface: Si₀.₅Ge₀.₅(100)-(2×1), with one Cl on each dimer atom; the site: 3; the atom's end groups at first: Cl; the atom that the radical attacks: the reacting one; the kind of bond: one to the solid; the earlier steps' gas: Cl₂)", "what_changes": "the number of earlier steps on that atom, and where an atom has unlike bonds the one that breaks", "here": "2, (*Ge)GeCl₃, bond to *Ge (a back bond)"}, {"series": "A radical breaks one of a surface atom's bonds (the etchant: H; the surface: Si₀.₅Ge₀.₅(100)-(2×1), with one X on each dimer atom; the site: atom 52, (*Ge)GeX₃; the bond: to *Ge (a back bond); the atom's end groups: X₃; the atom's bonds to the solid: 1; the atom that the radical attacks: the reacting one; the earlier steps: 2 × X₂)", "what_changes": "the halogen X", "here": "Cl"}], "method": {"slab": "The slab was cut from the bulk crystal, with 7 atomic layers and an H-capped back. The lowest 2 layers and their H are held. For this record DFT relaxed all but the 32 held atoms of the slab's 84 (Ge₂₈Si₂₈H₁₆Cl₁₂), in a periodic cell of 11.07 by 11.07 Å at 90° (1.22 nm²) that is 27.5 Å high. The cell's sides and the held atoms' places were set beforehand, with our DFT code, another plane-wave PAW code.", "dft": "Plane-wave PAW DFT in VASP 6.6.1, with a cutoff of 500 eV, a 2×2 mesh of k-points shifted from Γ by 0.5 and 0.5 of a step, Gaussian smearing of 0.01 eV and a dipole correction. Each gas is one molecule in a box, at the same cutoff. The PAW datasets are VASP's Cl_h, Ge_GW, Ge_d, H_GW and Si, whose projectors are applied in real space on slabs. Of an element's two, the one with the d shell as valence is for its atoms in the bonds that the search named, those that leave, those bound to N, O or F before the step, and a gas's. Structures were converged on r²SCAN+rVV10's own forces, to 0.03 eV/Å unless a doubt says otherwise, by our optimiser, in which a learned potential only chooses the next point. Each energy is then a single point from a fresh start, with its total moment held at a whole number. Where a closed shell on a slab had orbitals that polarise easily, or a narrow gap, a start with opposed moments was tried too, and a triplet if that won, if the gap was narrow or, in r²SCAN+rVV10, if one atom had filled and empty levels close together. A molecule with a small gap was tried at other total moments. Other methods began from r²SCAN+rVV10's moments, and on a slab kept an open shell's total. The lowest state is given, and that search can miss a lower one. The values in HSE06-D3(BJ), rev-vdW-DF2 and RPBE are such single points on r²SCAN+rVV10's structures, and not those methods' own minima or saddles. RPBE has no dispersion term, so can put a state that dispersion binds, as it does a large adsorbed molecule, far too high. Short launches in RPBE start each run, seed its spins, and print the charges of r²SCAN+rVV10's orbitals, which they then hold still. Their energies and forces, of which VASP can warn, aren't used. HSE06's exact exchange is on VASP's coarser grid (PRECFOCK = Fast), which by an estimate puts about 1% of such cases off by 0.02 to 0.05 eV, or over 10% of a small value.", "search": "Paths were searched with the potential PET-MAD (PET-MAD-S 1.6, learned from r²SCAN without spin), with D3(BJ) added. From 1 choice of reacting atoms it relaxed 80 poses with the bonds half made, tried to climb from 0 of them to saddles, and drove the bonds from 26 other starts, and found 0 paths. One of the lowest paths was then tried in DFT. Each saddle has a negative curvature in DFT, and was followed down on both sides. A lower path, or another reaction altogether, may exist. Any barrier between the gas and the path's start wasn't searched for in DFT. Beside those counts, a second search from 20 new starts, with another learned potential, offered DFT two further paths. The path that is given came from it. Paths that begin after some other reaction were refused. The lowest product was also sought by a second search, from new starts. In a further try DFT led the etchant to the bond along 5 open lines, which PET-MAD had helped to choose. On a line, one of the etchant's atoms was held near points 0.2 Å apart while the rest relaxed roughly, and was then let go. Saddles were sought freely from the humps of any line that ended as asked. Of 5 starts, none gave the step's new bonds with no other change, and 5 took the etchant to another atom or bond.", "clusters": "A value “on a cluster” is the slab's in HSE06-D3(BJ), plus the named method's less HSE06-D3(BJ)'s on H10Cl3Ge4Si, which is cut from each structure around the reacting atoms, with H on its 9 cut bonds. A gas is its own cluster. Those runs are PySCF's, all-electron and scalar-relativistic (X2C), with density fitting and no counterpoise correction. The functionals are in x2c-TZVPPall with added diffuse functions, and the VV10 and rVV10 terms are evaluated on densities that were converged without them. Whatever the cluster leaves out, such as most of a molecule's binding by dispersion, stays the hybrid's. As a test of the cut, the change from r²SCAN+rVV10 to HSE06-D3(BJ) in the barrier differs by 0.00 eV between cluster and slab, or 1% of that value. In six steps of deposition, ωB97M-V's values on a cluster lay a mean 0.07 eV (6%) from its values on the whole slab in our DFT code, mostly binding more, and 0.19 eV (25%) for one adsorption.", "zero_point_terms": "They are harmonic, from the vibrations of 9 atoms at and around the reacting bonds, with all the others held. DFT's are from central differences of 0.03 Å, which soften the turning of an X–H, so that a free H₂'s or HF's reads up to about 200i cm⁻¹. "}, "known_errors": ["For five abstractions of H from silanes and germane by H or Br atoms in the gas, whose measured activation energies are 0.03 to 0.22 eV, r²SCAN+rVV10 and HSE06-D3(BJ) gave no barrier, and CCSD(T) on r²SCAN+rVV10's paths was 67% too low, so all missed our mark. The highest step of one atom's removal didn't predict the measured activation energies of eight whole etches of Si and SiO₂, and missed our mark. Three of those, all by halogens or their atoms, had a stage for which no path to a stable product was found, and the other five were off by 0.8 eV on average (about 80%). These checks, and any counts of repeated searches, are from calculations in our DFT code, another code. The quickest 26 of 28 steps that were searched afresh in both codes had the same sort of outcome, though in one a search found only a part of the path. Their r²SCAN+rVV10 barriers and other energies differed by a mean 0.018 eV (under 2%), and by at most 0.05 eV but for two reaction energies (0.13 and 0.28 eV), whose searches probably found different products. The other 2 weren't compared.", "In a random 44 steps with a whole barrier, a harder search from another seed moved that by a mean 0.04 eV (3%), and lowered no highest saddle by over 0.05 eV, but in two it found only a barrier 0.3 or 0.5 eV (5 or 48%) higher. Of eight with a partial or stray path, it lowered one by 1.05 eV (75% of those barriers' mean). Of 11 with no barrier, it gave a saddle in one. ", "Energies are electronic ones, extrapolated to no smearing, with no zero-point, thermal or entropy terms and no spin–orbit coupling. They hold for this slab and coverage, and the slab's size wasn't varied for this case.", "A surface that earlier steps prepared may not be in its lowest form. ", "The earlier steps leave the group in a pit, where its neighbours' new atoms can press on it, and its leaving relieves that strain. ", "A radical's barrier depends on the side from which it comes, and even a harder search can miss the best side. "], "doubts": ["Semilocal DFT spreads an unpaired electron too widely, which usually lowers a radical's barriers, and can remove them.", "The alloy is one random arrangement, with each layer half Ge and every dimer Si–Ge, whereas Ge gathers at a real face.", "Some of these results are doubtful; see the notes after them."], "reacting_bonds": {"mechanism_searched": "The radical binds to the reacting Ge atom, and the bond parts. An attack on the bond's other atom is another step.", "site_and_mechanism": "directly", "bonds_to_form": ["Ge52–H85"], "bonds_to_break": ["Ge52–Ge44"]}, "outcome": "One saddle was found on the path. The step's largest rise is from the path's end to the products apart.", "values": [{"quantity": "barrier", "definition": "The energy of the saddle less that of the path's start.", "eV": {"r²SCAN+rVV10": 0.25, "HSE06-D3(BJ)": 0.35, "rev-vdW-DF2": 0.17, "RPBE": 0.36, "ωB97M-V on a cluster": 0.44}, "agreement": "The slab's 3 methods with dispersion span 0.18 eV, or 72% of r²SCAN+rVV10's value.", "zero_point_term_to_add_eV": {"r²SCAN+rVV10": 0.02}}, {"quantity": "saddle's energy from the gas", "definition": "The energy of the saddle less that of the reactants apart. It's negative where the saddle lies below the gas's level.", "eV": {"r²SCAN+rVV10": 0.19, "HSE06-D3(BJ)": 0.32, "rev-vdW-DF2": 0.11, "RPBE": 0.44, "ωB97M-V on a cluster": 0.47}, "agreement": "The slab's 3 methods with dispersion agree on the sign, and span 0.21 eV, or 111% of r²SCAN+rVV10's value. RPBE, without dispersion, has the same sign as r²SCAN+rVV10.", "zero_point_term_to_add_eV": {"r²SCAN+rVV10": 0.05}}, {"quantity": "reverse barrier", "definition": "The energy of the saddle less that of the path's end.", "eV": {"r²SCAN+rVV10": 3.42, "HSE06-D3(BJ)": 3.47, "rev-vdW-DF2": 3.25, "RPBE": 4.85, "ωB97M-V on a cluster": null}, "agreement": "The slab's 3 methods with dispersion span 0.22 eV, or 6% of r²SCAN+rVV10's value.", "zero_point_term_to_add_eV": {"r²SCAN+rVV10": -0.15}}, {"quantity": "largest rise", "definition": "Each method's own largest rise from one state to a later one, between the reactants and the products, among the states that it calculated. In r²SCAN+rVV10 it's from the path's end to the products apart.", "eV": {"r²SCAN+rVV10": 0.35, "HSE06-D3(BJ)": 0.42, "rev-vdW-DF2": 0.35, "RPBE": 0.44, "ωB97M-V on a cluster": null}, "agreement": "The slab's 3 methods with dispersion span 0.07 eV, or 20% of r²SCAN+rVV10's value.", "zero_point_term_to_add_eV": {"r²SCAN+rVV10": -0.01}}, {"quantity": "adsorption energy", "definition": "The energy of the path's start less that of the reactants apart. It's negative where the gas binds, before it reacts. Only places near the reacting sites were searched.", "eV": {"r²SCAN+rVV10": -0.06, "HSE06-D3(BJ)": -0.02, "rev-vdW-DF2": -0.06, "RPBE": 0.08, "ωB97M-V on a cluster": 0.03}, "agreement": "The slab's 3 methods with dispersion agree on the sign, and span 0.04 eV. RPBE, without dispersion, has the opposite sign to r²SCAN+rVV10.", "zero_point_term_to_add_eV": {"r²SCAN+rVV10": 0.03}}, {"quantity": "reaction energy", "definition": "The energy of the products apart less that of the reactants apart. It's negative where the step releases energy. The surface after was relaxed from this path's end, and may not be in its lowest form.", "eV": {"r²SCAN+rVV10": -2.89, "HSE06-D3(BJ)": -2.72, "rev-vdW-DF2": -2.79, "RPBE": -4.59, "ωB97M-V on a cluster": null}, "agreement": "The slab's 3 methods with dispersion agree on the sign, and span 0.17 eV, or 6% of r²SCAN+rVV10's value. RPBE, without dispersion, has the same sign as r²SCAN+rVV10.", "zero_point_term_to_add_eV": {"r²SCAN+rVV10": 0.19}}, {"quantity": "reaction energy before anything leaves", "definition": "The energy of the path's end less that of the reactants apart.", "eV": {"r²SCAN+rVV10": -3.24, "HSE06-D3(BJ)": -3.15, "rev-vdW-DF2": -3.14, "RPBE": -4.41, "ωB97M-V on a cluster": null}, "agreement": "The slab's 3 methods with dispersion agree on the sign, and span 0.10 eV, or 3% of r²SCAN+rVV10's value. RPBE, without dispersion, has the same sign as r²SCAN+rVV10.", "zero_point_term_to_add_eV": {"r²SCAN+rVV10": 0.2}}, {"quantity": "desorption energy of what leaves", "definition": "The energy of the products apart less that of the path's end. It includes the surface's relaxation afterwards, and no barrier to it was searched for.", "eV": {"r²SCAN+rVV10": 0.35, "HSE06-D3(BJ)": 0.42, "rev-vdW-DF2": 0.35, "RPBE": -0.18, "ωB97M-V on a cluster": null}, "agreement": "The slab's 3 methods with dispersion agree on the sign, and span 0.07 eV, or 20% of r²SCAN+rVV10's value. RPBE, without dispersion, has the opposite sign to r²SCAN+rVV10.", "zero_point_term_to_add_eV": {"r²SCAN+rVV10": -0.01}}], "rate_constants": {"about": "log₁₀ of rates in s⁻¹ over one saddle at one site, by harmonic transition-state theory. Each takes its method's energies, and r²SCAN+rVV10's quantum vibrations of the atoms that the zero-point terms cover, with those under 50 cm⁻¹ raised to that. The spread is that of the methods with dispersion. It isn't the whole error, since tunnelling, other paths, anharmonic motion and the other atoms' entropy are left out. None is given where a barrier is too low for the theory, or from a molecule that the method binds by under 3kT. They haven't been checked against measurements, and aren't rates of growth or etching.", "tables": [{"of": "From the gas over the saddle. It's for a free site and an ideal gas at 1 Torr, and holds while adsorbed molecules mostly desorb again. None is given where they would mostly fill the site.", "rates": [{"celsius": 25, "log10_per_second": {"r²SCAN+rVV10": 1.4, "HSE06-D3(BJ)": -0.9, "rev-vdW-DF2": 2.8, "RPBE": -2.9, "ωB97M-V on a cluster": -3.4}, "spread_in_decades": 6.2}, {"celsius": 250, "log10_per_second": {"r²SCAN+rVV10": 3.0, "HSE06-D3(BJ)": 1.6, "rev-vdW-DF2": 3.7, "RPBE": 0.5, "ωB97M-V on a cluster": 0.2}, "spread_in_decades": 3.5}, {"celsius": 600, "log10_per_second": {"r²SCAN+rVV10": 3.8, "HSE06-D3(BJ)": 3.0, "rev-vdW-DF2": 4.3, "RPBE": 2.4, "ωB97M-V on a cluster": 2.2}, "spread_in_decades": 2.1}]}, {"of": "Backwards from the path's end over the saddle. The molecule can desorb instead, so this doesn't rank gases by how readily they react.", "rates": [{"celsius": 25, "log10_per_second": {"r²SCAN+rVV10": -43.7, "HSE06-D3(BJ)": -44.5, "rev-vdW-DF2": -40.7, "RPBE": null}, "spread_in_decades": 3.8}, {"celsius": 250, "log10_per_second": {"r²SCAN+rVV10": -19.7, "HSE06-D3(BJ)": -20.1, "rev-vdW-DF2": -18.0, "RPBE": null}, "spread_in_decades": 2.1}, {"celsius": 600, "log10_per_second": {"r²SCAN+rVV10": -6.8, "HSE06-D3(BJ)": -7.1, "rev-vdW-DF2": -5.8, "RPBE": null}, "spread_in_decades": 1.3}]}]}, "notes": ["A separate search over sites and conformers found no product of this equation alone that lies more than 0.05 eV below this path's.", "ωB97M-V on a cluster gave no energy for the path's end and the surface after the step. A closed shell or a doublet on the cluster can't stand for the slab's spin."], "states": {"about": "All of these are r²SCAN+rVV10's, unless a key names another method. An atom's number is its place in the cell, and a bonded neighbour is any atom within about 1.3 times the sum of the covalent radii, which at a saddle can be a mere contact. Energies count from the surface before the step, with any arriving gas far away. An imaginary wavenumber is from DFT's curvature along a direction that the optimiser's model gave, so its size is roughly a lower limit. Stiff vibrations are the harmonic ones above 1300 cm⁻¹, of the atoms around the reacting bonds alone. An atom's moment is that within its Voronoi cell. A slab's gap and edges are those of the whole thin slab at its k-points, surface states and underside included, so they aren't the material's own. Those points omit Γ, so they can overstate even the slab's gap, and serve only to compare states. Where a molecule has no bound empty level, its LUMO is a state of its box. The dipole is the whole cell's, and is positive where its positive end is on top. Bader's charges are left out where their basins were doubtful, and on a slab with covalent bonds between like atoms, where their signs can mislead. Hirshfeld's are on another scale, and are usually several times smaller. ", "in_order": [{"state": "the surface before the step", "is": "a minimum", "lengths_Å": {"Ge52–Ge44": 2.57}, "bonded_neighbours_Å": {"Ge44": "Si51 2.42, Ge36 2.51, Ge39 2.52, Ge52 2.57", "Ge52": "Cl83 2.17, Cl76 2.17, Cl81 2.19, Ge44 2.57"}, "hirshfeld_charges_e": {"Ge44": 0.02, "Ge52": 0.26}, "gap_eV": {"r²SCAN+rVV10": 1.58, "HSE06-D3(BJ)": 2.02}, "band_edges_from_the_vacuum_eV": {"r²SCAN+rVV10": {"highest_filled": -6.58, "lowest_empty": -5.0}, "HSE06-D3(BJ)": {"highest_filled": -6.86, "lowest_empty": -4.83}}, "dipole_e_Å": -1.06}, {"state": "the arriving gas", "is": "an atom of H", "bonded_neighbours_Å": {"H85": "none"}, "hirshfeld_charges_e": {"H85": 0.0}, "moments_muB": {"molecule": 1.0, "H85": 1.0}}, {"state": "the path's start", "is": "a minimum", "energy_eV": -0.06, "lengths_Å": {"Ge52–H85": 3.4, "Ge52–Ge44": 2.56}, "bonded_neighbours_Å": {"Ge44": "Si51 2.42, Ge36 2.50, Ge39 2.52, Ge52 2.56", "Ge52": "Cl83 2.17, Cl76 2.18, Cl81 2.19, Ge44 2.56", "H85": "none"}, "hirshfeld_charges_e": {"Ge44": 0.02, "Ge52": 0.25, "H85": -0.01}, "moments_muB": {"cell": 1.0, "H85": 0.96}, "gap_eV": {"r²SCAN+rVV10": 1.59, "HSE06-D3(BJ)": 2.03}, "dipole_e_Å": -1.07}, {"state": "the saddle", "is": "a saddle", "energy_eV": 0.19, "lengths_Å": {"Ge52–H85": 2.02, "Ge52–Ge44": 2.6}, "angles_deg": {"Ge44–Ge52–H85": 130}, "imaginary_wavenumber_per_cm": 277, "bonded_neighbours_Å": {"Ge44": "Si51 2.41, Ge36 2.50, Ge39 2.53, Ge52 2.60", "Ge52": "Cl83 2.17, Cl76 2.24, Cl81 2.24, Ge44 2.60", "H85": "none"}, "hirshfeld_charges_e": {"Ge44": 0.02, "Ge52": 0.25, "H85": 0.01}, "moments_muB": {"cell": 1.0, "H85": 0.69, "Cl76": 0.12, "Cl81": 0.12}, "gap_eV": {"r²SCAN+rVV10": 1.44, "HSE06-D3(BJ)": 1.9}, "dipole_e_Å": -0.95}, {"state": "the path's end", "is": "a minimum", "energy_eV": -3.24, "lengths_Å": {"Ge52–H85": 1.52, "Ge52–Ge44": 6.46}, "stiff_vibrations_per_cm": [2191], "bonded_neighbours_Å": {"Ge44": "Si51 2.38, Ge36 2.42, Ge39 2.44", "Ge52": "H85 1.52, Cl81 2.12, Cl83 2.13, Cl76 2.13", "H85": "Ge52 1.52"}, "hirshfeld_charges_e": {"Ge44": 0.01, "Ge52": 0.39, "H85": -0.02}, "moments_muB": {"cell": 1.0, "Ge44": 0.52}, "gap_eV": {"r²SCAN+rVV10": 0.8, "HSE06-D3(BJ)": 1.14}, "dipole_e_Å": -0.6}, {"state": "the surface after the step", "is": "a minimum", "bonded_neighbours_Å": {"Ge44": "Si51 2.38, Ge36 2.42, Ge39 2.44"}, "hirshfeld_charges_e": {"Ge44": 0.01}, "moments_muB": {"cell": 1.0, "Ge44": 0.52}, "gap_eV": {"r²SCAN+rVV10": 0.8, "HSE06-D3(BJ)": 1.14}, "band_edges_from_the_vacuum_eV": {"r²SCAN+rVV10": {"highest_filled": -5.83, "lowest_empty": -5.03}, "HSE06-D3(BJ)": {"highest_filled": -6.05, "lowest_empty": -4.91}}, "dipole_e_Å": -0.86}, {"state": "the leaving gas", "is": "a molecule of GeHCl₃", "lengths_Å": {"Ge52–H85": 1.51}, "stiff_vibrations_per_cm": [2198], "bonded_neighbours_Å": {"Ge52": "H85 1.51, Cl76 2.13, Cl81 2.13, Cl83 2.13", "H85": "Ge52 1.51"}, "hirshfeld_charges_e": {"Ge52": 0.4, "H85": -0.02}, "homo_lumo_gap_eV": {"r²SCAN+rVV10": 5.87, "HSE06-D3(BJ)": 6.88}}]}, "structures": {"about": "Positions in Å of the reacting groups and the atoms that hold them, with the vacuum along +z. The minima and saddles are r²SCAN+rVV10's. The slab is periodic in its plane, so two bonded atoms may be printed a cell apart.", "the path's start": "Ge36 5.59 2.75 12.56; Ge39 8.29 0.04 12.76; Ge44 6.73 1.32 14.27; Si51 4.74 0.33 15.22; Ge52 7.44 1.87 16.67; Cl76 7.93 -0.24 16.95; Cl81 5.55 2.41 17.64; Cl83 8.78 2.71 18.16; H85 6.74 0.43 19.67", "the saddle": "Ge36 5.59 2.76 12.56; Ge39 8.28 0.05 12.78; Ge44 6.71 1.34 14.28; Si51 4.72 0.34 15.20; Ge52 7.36 1.82 16.75; Cl76 8.08 -0.30 16.71; Cl81 5.43 2.63 17.56; Cl83 8.76 2.69 18.16; H85 6.86 0.83 18.43", "the path's end": "Ge36 5.55 2.79 12.42; Ge39 8.30 0.00 12.60; Ge44 6.83 1.41 13.94; Si51 5.01 0.48 15.16; Ge52 7.40 3.22 20.11; Cl76 8.50 2.02 18.74; Cl81 5.33 2.99 19.67; Cl83 7.94 5.25 19.79; H85 7.70 2.80 21.53"}, "notes_on_the_results": {"doubts": ["The layer is crowded, with a Cl of the reacting atom 3.06 Å from another atom's, and the energies include that strain or its relief."]}, "run_times": ["search for the lowest product with the learned potential PET-MAD and D3(BJ), 3 runs (82 to 85 atoms): 111 to 421 s each on 16 vCPUs (AMD EPYC, Intel Xeon).", "relaxations with the learned potential PET-MAD and D3(BJ) (84 atoms): 262 s on 8 vCPUs (AMD EPYC).", "search for the step's paths with the learned potential PET-MAD and D3(BJ) (85 atoms): 784 s on 16 vCPUs (AMD EPYC).", "starts for a second search with the learned potential PET-MAD and D3(BJ) (85 atoms): 240 s on 8 vCPUs (AMD EPYC).", "searches for saddles and their ends with a learned potential, and not DFT (85 atoms): 126 s on one shared H100.", "single points on a second search's paths with the learned potential PET-MAD and D3(BJ) (85 atoms): 95 s on 4 vCPUs (AMD EPYC).", "first guesses at the step's saddles with the learned potential PET-MAD and D3(BJ) (85 atoms): 289 s on 16 vCPUs (AMD EPYC).", "relaxations with a learned potential, and not DFT (80 atoms): 8 s on one shared H100.", "checks of the proposed structures with the learned potential PET-MAD and D3(BJ) (85 atoms): 43 s on 8 vCPUs (AMD EPYC).", "search for open lines to the bond with the learned potential PET-MAD and D3(BJ) (85 atoms): 375 s on 16 vCPUs (AMD EPYC).", "single points of a molecule or a capped cluster in HSE06-D3(BJ), ωB97M-V, r²SCAN+rVV10, in a triple-zeta basis, in PySCF, 3 runs (17 to 18 atoms): 120 to 444 s each on 16 vCPUs (AMD EPYC).", "single points of a molecule or a capped cluster in HSE06-D3(BJ), ωB97M-V, r²SCAN+rVV10, in a triple-zeta basis, in PySCF, 2 runs (1 to 5 atoms): 7 to 35 s each on 8 vCPUs (AMD EPYC, Intel Xeon)."]}